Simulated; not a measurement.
{"formula": "C26H20Mn2N4O12P2", "space_group": "P-1", "property": "altermagnetism and spin splitting", "method": {"name": "r²SCAN+rVV10", "program": "dft", "known_error": "Its classing of a given order agreed with a second analysis for all 137 antiferromagnets in our tests, so it is as sure as the calculated order and structure."}, "notes": ["The remaining notes are on the crystal's structure and ground state.", "Without a U, the gap in r²SCAN+rVV10 of a compound with moments on an open d shell can be several times too narrow.", "r²SCAN+rVV10 can choose the wrong magnetic order, or give one to a crystal that really has none."], "structure": {"cell": {"a": 7.606, "b": 9.397, "c": 10.616, "alpha": 113.85, "beta": 91.49, "gamma": 102.43}, "sites": [["N", "2i", 0.1005, 0.2005, 0.3079], ["N", "2i", 0.3286, 0.3821, 0.2077], ["H", "2i", 0.0198, 0.3663, 0.6948], ["H", "2i", 0.0787, 1.0096, 0.7188], ["H", "2i", 0.1363, 0.9106, 0.47], ["H", "2i", 0.1464, 0.5303, 0.9395], ["H", "2i", 0.2253, 0.6314, 0.7335], ["H", "2i", 0.2904, 0.8918, 0.2084], ["H", "2i", 0.3843, 0.3028, 0.811], ["H", "2i", 0.4245, 0.7991, 0.6397], ["H", "2i", 0.4355, 0.1725, 0.5622], ["H", "2i", 0.4602, 0.4082, 0.05], ["Mn", "2i", 0.1923, 0.1236, 0.0964], ["C", "2i", 0.0119, 0.889, 0.644], ["C", "2i", 0.041, 0.3212, 0.5864], ["C", "2i", 0.0445, 0.833, 0.5051], ["C", "2i", 0.1567, 0.4207, 0.5377], ["C", "2i", 0.1826, 0.3539, 0.3961], ["C", "2i", 0.2469, 0.5835, 0.625], ["C", "2i", 0.3008, 0.4507, 0.3421], ["C", "2i", 0.3561, 0.6756, 0.5729], ["C", "2i", 0.3853, 0.6121, 0.4306], ["C", "2i", 0.4393, 0.4699, 0.1572], ["C", "2i", 0.4741, 0.3681, 0.7641], ["C", "2i", 0.4847, 0.0162, 0.9349], ["C", "2i", 0.4981, 0.7027, 0.3726], ["P", "2i", 0.0529, 0.7416, 0.0668], ["O", "2i", 0.0266, 0.881, 0.0346], ["O", "2i", 0.1185, 0.3608, 0.9191], ["O", "2i", 0.1601, 0.6462, 0.9508], ["O", "2i", 0.1809, 0.8145, 0.2103], ["O", "2i", 0.3614, 0.0826, 0.9291], ["O", "2i", 0.4106, 0.0287, 0.1559]], "relaxed_in": "r²SCAN+rVV10", "starting_structure": "a measured one from the Crystallography Open Database"}, "values": {"is_altermagnet": false, "largest_spin_moment_within_a_sphere_μB": 4.17}, "ground_state": {"method": "r²SCAN+rVV10", "program": "dft", "energy_above_hull_meV_per_atom": 177, "magnetic_order": "antiferromagnetic"}, "notes_on_the_results": {"notes": ["In the calculated order, spins are opposed in all of the Mn–Mn pairs at 3.33 Å. The real crystal's pattern can be another.", "It isn't an altermagnet, since an inversion takes one spin's atoms to the other's, which makes the two spins' bands the same at every k-point. None of the orders that were searched is one."]}}